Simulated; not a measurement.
{"formula": "Tl2CeInCl6", "space_group": "P2_1/c", "property": "magnetic ground state among collinear orders", "method": {"name": "r²SCAN+U (U = 1 eV on Ce)", "program": "dft", "known_error": "On oxides and halides of Ce and uranium we have tested it on only two measured magnets, which are too few to give its error."}, "notes": ["The moments are spins alone, and a site's is that within a sphere whose radius is about 0.4 of its atom's shortest bond.", "The values with spin–orbit coupling rest on a further run, with no atom moved and the spins started along c. All the others leave it out. A small change in Ce's spin doesn't show that the coupling matters little.", "This is the lowest state found from seven collinear starts.", "The electrons with a U may settle in several states, and this is the lowest that a search found in this cell. The moment on Ce is the spin alone, without the orbital moment, which opposes the spin and is usually larger.", "In our tests on UO₂, CeO₂ and CeF₃, the gap in r²SCAN+U was about 1 to 3 eV too narrow (against the measured gaps in Chen and Kaltsoyannis, J. Phys. Chem. C 126, 11426, 2022; Lukens et al., Chemical Science, 2023; and Itoh et al., Journal of Luminescence, 2009)."], "caution": "Some of these results are doubtful; see the notes after them.", "structure": {"cell": {"a": 7.411, "b": 8.334, "c": 12.504, "beta": 121.07}, "sites": [["Tl", "4e", 0.2991, 0.0816, 0.7622], ["Ce", "2a", 0, 0, 0], ["In", "2d", 0.5, 0, 0.5], ["Cl", "4e", 0.0913, 0.0666, 0.2398], ["Cl", "4e", 0.2394, 0.7221, 0.0805], ["Cl", "4e", 0.3581, 0.1642, 0.0454]], "relaxed_in": "r²SCAN+U (U = 1 eV on Ce)", "starting_structure": "a calculated one from the Alexandria database"}, "values": {"magnetic_order": "ferromagnetic", "kind_of_order_is_decided_in_this_method": false, "net_moment_μB_per_formula_unit": 1.0, "magnetisation_T": 0.035, "site_moments_μB": {"Ce": 0.99}, "with_spin_orbit": {"sizes_of_spin_moments_μB": {"Ce": 0.98}, "net_spin_moment_μB_per_formula_unit": 0.99}, "without_it_on_the_same_k_points": {"sizes_of_spin_moments_μB": {"Ce": 0.99}, "net_spin_moment_μB_per_formula_unit": 1.0}}, "ground_state": {"method": "r²SCAN+U", "program": "dft", "energy_above_hull_meV_per_atom": 45}, "notes_on_the_results": {"notes": ["The magnetic order is undecided, since the lowest states are too close to rank with confidence. One of them has opposed spins and no net moment, and the values are for another. The spins lie 7.4 Å or more apart and hardly couple, so they would be paramagnetic at all but the lowest temperatures."]}}